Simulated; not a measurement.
{"series": "Permittivity and gap: a (001) superlattice of perovskite SrTiO₃ and BaTiO₃, stress-free", "what_changes": "the number of planes of each", "about": "These values are gathered from the members' own records, and the series may have further members that aren't given here. A pair of members is compared in the methods that have both. The methods disagree on it if two put it in opposite orders, each by more than any stated margin, and it's otherwise too close to tell if one is within that margin. Signs are counted likewise. A percentage is null where the mean size is within the margin. Agreement between methods doesn't show that they're right.", "quantities": [{"quantity": "1000 over the mean static permittivity", "methods_and_checks": [{"for": ["SrTiO₃ alone"], "about": "DFT in VASP at 0 K, in small ordered cells, from structures that the learned potential PET-MAD proposed. Each functional has its own relaxations. A ferroelectric cell's permittivity is that of one frozen domain. So a dopant or strain that makes it more polar can lower it here, and yet raise it at room temperature, by bringing the Curie point nearer. No such permittivity has a check against measurements. Of the checks against measurements that bear on such cells, r²SCAN+rVV10 passed 2 and missed 2, as the members' records say. Undoped SrTiO₃ is slightly ferroelectric here in r²SCAN+rVV10 and PBEsol, but not in the LDA, so a change that undoes this can raise its permittivity. The real crystal isn't polar even when cold, because of its ions' quantum motion, which is left out here."}, {"for": ["3 and 1", "1 and 1", "2 and 2", "1 and 3"], "about": "DFT in VASP at 0 K, in small ordered cells, from structures that the learned potential PET-MAD proposed. Each functional has its own relaxations. A ferroelectric cell's permittivity is that of one frozen domain. So a dopant or strain that makes it more polar can lower it here, and yet raise it at room temperature, by bringing the Curie point nearer. No such permittivity has a check against measurements. Of the checks against measurements that bear on such cells, r²SCAN+rVV10 passed 2 and missed 2, as the members' records say. None was of a superlattice. Undoped SrTiO₃ is slightly ferroelectric here in r²SCAN+rVV10 and PBEsol, but not in the LDA, so a change that undoes this can raise its permittivity. The real crystal isn't polar even when cold, because of its ions' quantum motion, which is left out here."}], "members": [{"member": "SrTiO₃ alone", "note": "By formal charges, its ions' shifts give a polarisation in µC/cm² of 8.6 in r²SCAN+rVV10, 13.5 in PBEsol and 0 in the LDA. Its own record lists a doubt.", "r²SCAN+rVV10": 1.5, "PBEsol": 3.1, "LDA": 1.5}, {"member": "3 and 1", "note": "By formal charges, its ions' shifts give a polarisation in µC/cm² of 14.6 in r²SCAN+rVV10, 16.4 in PBEsol and 9.2 in the LDA. Its own record lists a doubt.", "r²SCAN+rVV10": 5.0, "PBEsol": 5.8, "LDA": 2.3}, {"member": "1 and 1", "note": "By formal charges, its ions' shifts give a polarisation in µC/cm² of 18.1 in r²SCAN+rVV10, 18.8 in PBEsol and 12.7 in the LDA. Its own record lists a doubt.", "r²SCAN+rVV10": 9.4, "PBEsol": 8.9, "LDA": 4.4}, {"member": "2 and 2", "note": "By formal charges, its ions' shifts give a polarisation in µC/cm² of 18.7 in r²SCAN+rVV10, 19.4 in PBEsol and 13.4 in the LDA. Its own record lists a doubt.", "r²SCAN+rVV10": 9.6, "PBEsol": 9.5, "LDA": 4.9}, {"member": "1 and 3", "note": "By formal charges, its ions' shifts give a polarisation in µC/cm² of 21.3 in r²SCAN+rVV10, 21.2 in PBEsol and 15.6 in the LDA. Its own record lists a doubt.", "r²SCAN+rVV10": 14.7, "PBEsol": 13.2, "LDA": 7.2}], "agreement": {"margin": 0.3, "all methods": {"on_each_member's_sign": {"agree": 5, "disagree": 0}, "on_each_pair's_order": {"agree": 9, "disagree": 0, "too_close_to_tell": 1}}, "PBEsol against r²SCAN+rVV10": {"on_each_member's_sign": {"agree": 5, "disagree": 0}, "on_each_pair's_order": {"agree": 9, "disagree": 0, "too_close_to_tell": 1}, "mean_difference": 0.06, "mean_absolute_difference_as_percent_of_the_mean_size": 11.2, "mean_absolute_difference_in_changes_between_members_as_percent_of_their_mean_size": 24.2}, "LDA against r²SCAN+rVV10": {"on_each_member's_sign": {"agree": 5, "disagree": 0}, "on_each_pair's_order": {"agree": 9, "disagree": 0, "too_close_to_tell": 1}, "mean_difference": -3.98, "mean_absolute_difference_as_percent_of_the_mean_size": 49.5, "mean_absolute_difference_in_changes_between_members_as_percent_of_their_mean_size": 55.8}}}, {"quantity": "the gap, in eV", "methods_and_checks": [{"for": ["SrTiO₃ alone"], "about": "DFT in VASP at 0 K, in small ordered cells, from structures that the learned potential PET-MAD proposed. Each functional has its own relaxations, but for the hybrids and any G₀W₀, which are on the r²SCAN+rVV10 structures. Of the checks against measurements that bear on such cells, HSE06 passed 1 and missed none, as the members' records say."}, {"for": ["3 and 1", "1 and 1", "2 and 2", "1 and 3"], "about": "DFT in VASP at 0 K, in small ordered cells, from structures that the learned potential PET-MAD proposed. Each functional has its own relaxations, but for the hybrids and any G₀W₀, which are on the r²SCAN+rVV10 structures. Of the checks against measurements that bear on such cells, HSE06 passed 1 and missed none, as the members' records say. None was of a superlattice."}], "members": [{"member": "SrTiO₃ alone", "note": "Its own record lists a doubt.", "r²SCAN+rVV10": 2.38, "PBEsol": 2.12, "LDA": 1.98, "HSE06": 3.49, "dielectric-dependent hybrid": 3.42}, {"member": "3 and 1", "note": "Its own record lists a doubt.", "r²SCAN+rVV10": 2.38, "PBEsol": 2.05, "LDA": 1.91, "HSE06": 3.48, "dielectric-dependent hybrid": 3.42}, {"member": "1 and 1", "note": "Its own record lists a doubt.", "r²SCAN+rVV10": 2.52, "PBEsol": 2.11, "LDA": 1.95, "HSE06": 3.63, "dielectric-dependent hybrid": 3.59}, {"member": "2 and 2", "note": "Its own record lists a doubt.", "r²SCAN+rVV10": 2.46, "PBEsol": 2.08, "LDA": 1.92, "HSE06": 3.55, "dielectric-dependent hybrid": 3.52}, {"member": "1 and 3", "note": "Its own record lists a doubt.", "r²SCAN+rVV10": 2.6, "PBEsol": 2.2, "LDA": 2.02, "HSE06": 3.71, "dielectric-dependent hybrid": 3.68}], "agreement": {"margin": 0.02, "all methods": {"on_each_member's_sign": {"agree": 5, "disagree": 0}, "on_each_pair's_order": {"agree": 6, "disagree": 2, "too_close_to_tell": 2}}, "PBEsol against r²SCAN+rVV10": {"on_each_member's_sign": {"agree": 5, "disagree": 0}, "on_each_pair's_order": {"agree": 7, "disagree": 1, "too_close_to_tell": 2}, "mean_difference": -0.356, "mean_absolute_difference_as_percent_of_the_mean_size": 14.4, "mean_absolute_difference_in_changes_between_members_as_percent_of_their_mean_size": 63.8}, "LDA against r²SCAN+rVV10": {"on_each_member's_sign": {"agree": 5, "disagree": 0}, "on_each_pair's_order": {"agree": 6, "disagree": 2, "too_close_to_tell": 2}, "mean_difference": -0.512, "mean_absolute_difference_as_percent_of_the_mean_size": 20.7, "mean_absolute_difference_in_changes_between_members_as_percent_of_their_mean_size": 79.3}, "HSE06 against r²SCAN+rVV10": {"on_each_member's_sign": {"agree": 5, "disagree": 0}, "on_each_pair's_order": {"agree": 9, "disagree": 0, "too_close_to_tell": 1}, "mean_difference": 1.1, "mean_absolute_difference_as_percent_of_the_mean_size": 44.7, "mean_absolute_difference_in_changes_between_members_as_percent_of_their_mean_size": 8.6}, "dielectric-dependent hybrid against r²SCAN+rVV10": {"on_each_member's_sign": {"agree": 5, "disagree": 0}, "on_each_pair's_order": {"agree": 9, "disagree": 0, "too_close_to_tell": 1}, "mean_difference": 1.06, "mean_absolute_difference_as_percent_of_the_mean_size": 42.9, "mean_absolute_difference_in_changes_between_members_as_percent_of_their_mean_size": 19.0}}}, {"quantity": "1000 over the static permittivity normal to the layers", "methods_and_checks": ["DFT in VASP at 0 K, in small ordered cells, from structures that the learned potential PET-MAD proposed. Each functional has its own relaxations. A ferroelectric cell's permittivity is that of one frozen domain. So a dopant or strain that makes it more polar can lower it here, and yet raise it at room temperature, by bringing the Curie point nearer. No such permittivity has a check against measurements. Of the checks against measurements that bear on such cells, r²SCAN+rVV10 passed 2 and missed 2, as the members' records say. None was of a superlattice. Undoped SrTiO₃ is slightly ferroelectric here in r²SCAN+rVV10 and PBEsol, but not in the LDA, so a change that undoes this can raise its permittivity. The real crystal isn't polar even when cold, because of its ions' quantum motion, which is left out here."], "members": [{"member": "3 and 1", "note": "By formal charges, its ions' shifts give a polarisation in µC/cm² of 14.6 in r²SCAN+rVV10, 16.4 in PBEsol and 9.2 in the LDA. Its own record lists a doubt.", "r²SCAN+rVV10": 6.9, "PBEsol": 5.3, "LDA": 1.6}, {"member": "1 and 1", "note": "By formal charges, its ions' shifts give a polarisation in µC/cm² of 18.1 in r²SCAN+rVV10, 18.8 in PBEsol and 12.7 in the LDA. Its own record lists a doubt.", "r²SCAN+rVV10": 9.8, "PBEsol": 7.7, "LDA": 3.6}, {"member": "2 and 2", "note": "By formal charges, its ions' shifts give a polarisation in µC/cm² of 18.7 in r²SCAN+rVV10, 19.4 in PBEsol and 13.4 in the LDA. Its own record lists a doubt.", "r²SCAN+rVV10": 13.8, "PBEsol": 11.8, "LDA": 5.8}, {"member": "1 and 3", "note": "By formal charges, its ions' shifts give a polarisation in µC/cm² of 21.3 in r²SCAN+rVV10, 21.2 in PBEsol and 15.6 in the LDA. Its own record lists a doubt.", "r²SCAN+rVV10": 17.0, "PBEsol": 14.4, "LDA": 7.2}], "agreement": {"margin": 0.3, "all methods": {"on_each_member's_sign": {"agree": 4, "disagree": 0}, "on_each_pair's_order": {"agree": 6, "disagree": 0}}, "PBEsol against r²SCAN+rVV10": {"on_each_member's_sign": {"agree": 4, "disagree": 0}, "on_each_pair's_order": {"agree": 6, "disagree": 0}, "mean_difference": -2.08, "mean_absolute_difference_as_percent_of_the_mean_size": 17.5, "mean_absolute_difference_in_changes_between_members_as_percent_of_their_mean_size": 9.0}, "LDA against r²SCAN+rVV10": {"on_each_member's_sign": {"agree": 4, "disagree": 0}, "on_each_pair's_order": {"agree": 6, "disagree": 0}, "mean_difference": -7.33, "mean_absolute_difference_as_percent_of_the_mean_size": 61.7, "mean_absolute_difference_in_changes_between_members_as_percent_of_their_mean_size": 44.6}}}, {"quantity": "the permittivity between fields of ±1 MV/cm normal to the layers", "methods_and_checks": ["DFT in VASP at 0 K, in small ordered cells, from structures that the learned potential PET-MAD proposed. Each functional has its own relaxations. Of the checks against measurements that bear on such cells, r²SCAN+rVV10 passed none and missed 1, as the members' records say. None was of a superlattice."], "members": [{"member": "3 and 1", "note": "The field switches it in every functional. Its own record lists a doubt.", "r²SCAN+rVV10": 268.0, "PBEsol": 272.0, "LDA": 240.0}, {"member": "1 and 1", "note": "The field switches it in every functional. Its own record lists a doubt.", "r²SCAN+rVV10": 265.0, "PBEsol": 262.0, "LDA": 233.0}, {"member": "2 and 2", "note": "The field switches it in every functional. Its own record lists a doubt.", "r²SCAN+rVV10": 287.0, "PBEsol": 284.0, "LDA": 249.0}, {"member": "1 and 3", "note": "The field switches it in PBEsol and the LDA. Its own record lists a doubt.", "r²SCAN+rVV10": 73.3, "PBEsol": 285.0, "LDA": 252.0}], "agreement": {"margin": 7.5, "all methods": {"on_each_member's_sign": {"agree": 4, "disagree": 0}, "on_each_pair's_order": {"agree": 2, "disagree": 2, "too_close_to_tell": 2}}, "PBEsol against r²SCAN+rVV10": {"on_each_member's_sign": {"agree": 4, "disagree": 0}, "on_each_pair's_order": {"agree": 2, "disagree": 2, "too_close_to_tell": 2}, "mean_difference": 52.4, "mean_absolute_difference_as_percent_of_the_mean_size": 24.8, "mean_absolute_difference_in_changes_between_members_as_percent_of_their_mean_size": 101.1}, "LDA against r²SCAN+rVV10": {"on_each_member's_sign": {"agree": 4, "disagree": 0}, "on_each_pair's_order": {"agree": 2, "disagree": 2, "too_close_to_tell": 2}, "mean_difference": 20.2, "mean_absolute_difference_as_percent_of_the_mean_size": 31.0, "mean_absolute_difference_in_changes_between_members_as_percent_of_their_mean_size": 101.6}}}]}